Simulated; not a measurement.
{"formula": "BaAg4Se3", "space_group": "Cmcm", "property": "dielectric response", "method": {"name": "r²SCAN perturbation theory, at 0 K", "program": "dft", "known_error": "In our tests against measurements, in r²SCAN, electronic permittivities over 5, in transition metals' compounds, were typically 16% too high (12 crystals)."}, "notes": ["In our tests on crystals that have gaps under 1.5 eV and no Pb or Bi, the electronic permittivity was up to 40% off.", "The indices and the reflectance, at normal incidence, hold well below the gap and above the vibrations, and the polarisability is by Clausius and Mossotti's relation. A single permittivity is a mean over directions, and the single index and the reflectance follow from the mean electronic permittivity. The principal indices are listed lowest first, and the birefringence is their spread.", "Tensors have x along a and y in the plane of a and b, and a Born tensor is that of the atom at its site's listed position, with a row for each direction of the field. An element's sites are numbered in the structure's order.", "The listed frequencies are harmonic, at Γ and transverse, with each degenerate set given once. Stability away from Γ wasn't calculated.", "The remaining notes are on the crystal's structure and ground state.", "r²SCAN puts Cu's and Ag's filled d levels too high, so such a compound's gap is typically 0.6 to 1.1 eV too narrow, and can close."], "caution": "Some of these results are doubtful; see the notes after them.", "values": {"static_permittivity": null, "electronic_permittivity": 9.49, "ionic_permittivity": null, "refractive_index": 3.08, "principal_refractive_indices": [2.879, 3.12, 3.234], "birefringence": 0.355, "reflectance_below_the_gap": 0.26, "electronic_polarisability_Å3_per_formula_unit": 34.2, "static_permittivity_tensor": null, "electronic_permittivity_tensor": [[10.5, 0, 0], [0, 8.29, 0], [0, 0, 9.74]], "born_charges_e": [{"site": "Ag1", "mean": 1.21, "tensor": [[1.5, 0, 0], [0, 1.07, -0.1], [0, -0.21, 1.06]]}, {"site": "Ag2", "mean": 1.14, "tensor": [[1.52, 0, 0], [0, 0.53, 0.08], [0, 0.19, 1.37]]}, {"site": "Ba", "mean": 3.08, "tensor": [[2.82, 0, 0], [0, 3.13, 0], [0, 0, 3.3]]}, {"site": "Se1", "mean": -2.8, "tensor": [[-3.78, 0, 0], [0, -1.94, 0], [0, 0, -2.69]]}, {"site": "Se2", "mean": -2.49, "tensor": [[-2.54, 0, 0], [0, -2.19, -0.54], [0, -0.68, -2.73]]}], "infrared_active_frequencies_cm-1": [13, 30, 36, 39, 54, 65, 73, 73, 84, 90, 94, 95, 109, 127, 151, 160, 160, 184], "permittivity_that_each_adds": null, "other_optical_frequencies_cm-1": [22, 25, 31, 38, 44, 44, 46, 59, 61, 64, 65, 67, 73, 78, 83, 87, 97, 98, 109, 115, 141, 165, 166, 176, 183, 184, 184], "highest_polar_longitudinal_frequency_cm-1": 196}, "structure": {"cell": {"a": 4.488, "b": 15.261, "c": 11.316}, "sites": [["Ag", "8f", 0, -0.0016, 0.1264], ["Ag", "8f", 0, 0.4035, 0.01], ["Ba", "4c", 0, 0.754, 0.25], ["Se", "4c", 0, 0.4244, 0.25], ["Se", "8f", 0, 0.1638, 0.0625]], "relaxed_in": "r²SCAN", "starting_structure": "a calculated one, made by putting other elements into a structure from the Materials Project or the Crystallography Open Database and relaxing it with the learned potential PET-OMat"}, "ground_state": {"method": "r²SCAN", "program": "dft", "energy_above_hull_meV_per_atom": 13, "magnetic_order": "none"}, "notes_on_the_results": {"notes": ["The least direct gap is only 0.44 eV in r²SCAN, whose gaps are usually too narrow, so the electronic permittivity and the figures that grow with it may be too large. In our tests r²SCAN's ε∞ was 7% above measurement in GaAs, but 29% in Cu₂O, whose band edge has d states.", "The static permittivity is too unsure to count as a result. A polar vibration, at 13 cm⁻¹, is too near zero to tell whether the crystal would distort, since for such a vibration a real frequency under 20 cm⁻¹ can't be told from an imaginary one. As calculated, the static permittivity would be 26.2 along a, 15.8 along b and 134 along c, with a mean of 58.6. The polar vibrations' mean frequency, weighted by what each adds and taken over inverse squares, is only roughly 15 cm⁻¹.", "The lowest optical vibration's kinetic energy is 67% Ag and 29% Se, and the highest one's 59% Se and 41% Ag.", "The structure's symmetry forbids piezoelectricity."]}, "run_times": {"this_property": ["r²SCAN DFPT Γ-point phonons, permittivity and Born charges with their ground state (16 atoms, 120 k-points, further k-points of its own for the field's response): 5.8 min on 16 vCPUs (Intel Xeon).", "r²SCAN DFPT Γ-point phonons with their ground state (16 atoms, 432 k-points): 16 min on 16 vCPUs (Intel Xeon).", "Together these used 5.7 vCPU-hours."]}}